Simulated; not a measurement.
{"material": "amorphous SiO₂/largely crystalline HfO₂ with an oxide layer of 75% Sr and 25% Ca", "family": "dipole layers between amorphous silica and largely crystalline hafnia", "design": {"dopant": "Sr", "codopant": "Ca", "share": 25}, "added_cations_1e14_per_cm2": {"Ca": 1.81, "Sr": 5.44}, "method": "Learned potentials made this structure. NEP89 quenched the two films, and PET-MAD relaxed them, and then, with every mass set to 25 u, melted the middle of the stack at 5000 K, held it at 3200 K for 4.5 ps, cooled it to 1400 K in 9 ps and then to 100 K, and relaxed it. r²SCAN at 500 eV (PAW, Γ point, dipole correction) then relaxed it for up to 12 steps, towards 0.12 eV/Å. Atoms tagged 0 stayed where the potentials put them, and those tagged 2 moved as one body. The undoped stacks' and crystalline oxides' values were calculated beforehand in the DFT code, with the same PAW files. A threshold shift is the vacuum step of a blank, which is the same stack with a layer of HfO₂, less this stack's.", "check_against_measurements": "This method missed its check: for six elements, differences between mean shifts were 0.32 V off, where 0.25 was allowed and predicting no change gives 0.44. That supports a large change's direction, and not its size. The other quantities are unchecked. No measured shift was compared for Ca. Measured with Sr alone, in other stacks: the most negative of five caps of unknown dose (Kirsch et al., Applied Physics Letters, 2008), whose shifts were 0.25 to 0.6 V in size (Sivasubramani et al., VLSI Symposium 2007).", "limits": "There is no silicon channel, gate metal or fixed charge, and the layer was put at the interface by hand. The potentials have no explicit long-range electrostatics. PET-MAD's energies favour large dipoles more than r²SCAN's do, so it probably exaggerates differences between layers. The slab's free faces can set its gap. The melt's height is fixed by an assumed volume for each oxide, which the added thickness mostly repeats.", "note": "This is one small glass. Its step scatters from glass to glass by 0.6 to 1.2 V, depending on the layer, so only the mean of many is a prediction. A state's shares are as the DFT code divides it among the atoms, and another division would give other shares.", "zero_of_the_shifts": "The blank only adds HfO₂ to HfO₂, which should shift nothing, yet its vacuum step lies 0.26 ± 0.05 V from that of the stack with no layer, for an unknown cause. So the zero of these shifts is unsure by about that much, and those from the blank were mostly more negative than the measured ones.", "threshold_shift_of_all_cells_V": {"mean": -1.085, "standard_error": 0.088, "cells": 127, "mean_from_the_stack_with_no_layer": -0.816}, "r2SCAN": {"vacuum_step_hafnia_less_silica_eV": -1.584, "slab_gap_eV": 3.198, "highest_filled_state_shares": {"O": 0.95, "Si": 0.03, "Hf": 0.0, "Sr": 0.02, "Ca": 0.0}, "lowest_empty_state_shares": {"O": 0.39, "Si": 0.0, "Hf": 0.61, "Sr": 0.0, "Ca": 0.0}, "threshold_shift_V": 0.608, "largest_force_left_eV_per_angstrom": 0.251, "dopants": {"Ca": {"effective_coordination_number": 5.14, "oxygen_bond_angstrom": 2.417, "share_of_its_oxygens_on_Si": 0.22, "share_of_its_oxygens_on_Hf": 0.78}, "Sr": {"effective_coordination_number": 5.45, "oxygen_bond_angstrom": 2.554, "share_of_its_oxygens_on_Si": 0.69, "share_of_its_oxygens_on_Hf": 0.38}}, "Si_O_Si_bridges": 44, "oxygens_on_one_Si": 9, "O_O_bonds": 0}, "structure_from_the_learned_potentials": {"cell_angstrom": [10.5, 10.5, 29.0], "elements": "O O O O O O Si O Si Si Si O O O O O Si Si Si O O O O O O Si Si Si O O O Si O O O O Si O O O O Si O O O O Si Si O O Si Si O O Si O O O O O Si Si Si Si O O O Si O O O Si O O Hf O O Hf O Hf O O O Hf O Hf O O O O Hf O Hf Hf Hf Hf O O O O O O Hf O O O Hf O Hf O O O O Hf O O Hf Hf O O O Hf O O Hf O Hf O O O Hf Hf O O O Hf Hf O O O O Hf O O O O Sr O O Sr Sr Sr Ca O Ca Sr Sr O O O", "tags": "1011100110110100010100100110001000010111100100001000111100111110010101012111221222212211122121112112112221111211222212122112211221112212211122211111111111111111", "positions_angstrom": [[7.978, 2.767, 9.793], [5.072, 6.774, 6.516], [7.351, 5.571, 9.937], [0.319, 8.362, 11.958], [2.029, 10.344, 12.164], [7.881, 7.636, 6.178], [1.552, 8.604, 6.521], [7.882, 8.279, 10.704], [6.925, 7.223, 9.892], [4.148, 9.952, 6.354], [0.317, 10.028, 11.791], [5.588, 7.243, 10.83], [2.979, 3.093, 6.423], [5.459, 2.43, 11.481], [3.766, 5.393, 8.246], [9.77, 1.144, 8.61], [4.413, 2.364, 6.654], [5.331, 7.73, 12.418], [8.202, 1.289, 9.014], [8.426, 4.135, 11.963], [1.189, 4.68, 8.005], [5.832, 3.13, 6.346], [9.991, 1.097, 15.825], [2.469, 7.542, 7.386], [9.342, 5.638, 5.457], [3.243, 9.635, 11.324], [6.079, 1.455, 12.57], [9.357, 4.074, 5.904], [6.7, 7.83, 8.37], [0.802, 9.751, 7.384], [0.71, 10.075, 10.096], [0.252, 5.694, 8.866], [4.373, 0.968, 5.806], [9.897, 6.681, 7.865], [2.63, 5.498, 5.922], [9.246, 10.454, 11.449], [3.447, 0.871, 8.808], [9.808, 4.718, 9.76], [1.792, 1.617, 14.488], [6.744, 10.499, 12.124], [2.7, 8.263, 10.675], [7.42, 2.819, 6.626], [1.883, 1.278, 8.624], [1.804, 6.49, 12.532], [0.444, 3.66, 5.816], [4.423, 2.023, 8.243], [1.805, 4.212, 6.548], [0.62, 0.262, 8.624], [6.556, 7.862, 13.42], [3.784, 10.035, 7.946], [9.432, 7.019, 6.325], [6.34, 7.835, 6.792], [4.927, 1.235, 13.713], [0.972, 6.592, 9.961], [7.815, 9.88, 11.067], [4.412, 9.122, 12.334], [8.34, 2.939, 5.218], [7.462, 1.465, 7.56], [4.416, 6.505, 12.976], [3.727, 0.375, 10.349], [8.404, 3.433, 13.46], [1.44, 7.408, 11.23], [3.12, 5.53, 12.846], [3.541, 6.37, 6.971], [8.438, 3.956, 7.302], [7.418, 0.072, 9.652], [2.795, 9.296, 5.648], [8.395, 4.268, 10.345], [5.598, 9.187, 6.228], [9.86, 2.688, 13.722], [0.24, 7.899, 5.782], [0.209, 1.388, 14.384], [7.738, 3.118, 21.764], [1.327, 2.846, 17.663], [2.246, 6.598, 19.72], [8.599, 8.424, 19.93], [7.738, 10.119, 21.764], [3.899, 1.364, 22.261], [6.579, 1.692, 19.439], [1.234, 6.613, 23.356], [7.782, 1.366, 23.721], [10.266, 6.615, 21.962], [10.265, 3.115, 21.964], [8.034, 3.106, 19.61], [2.529, 4.864, 23.732], [1.234, 3.113, 23.356], [2.818, 8.017, 15.182], [5.959, 6.921, 18.95], [9.011, 1.344, 20.178], [7.781, 4.865, 23.719], [6.489, 3.112, 23.351], [6.774, 4.56, 18.921], [9.152, 4.864, 22.248], [2.322, 3.036, 19.452], [2.977, 6.261, 15.905], [7.679, 10.349, 19.707], [0.088, 1.363, 23.777], [0.828, 9.99, 17.828], [1.15, 1.307, 19.632], [5.342, 1.362, 23.782], [1.101, 6.145, 16.3], [4.095, 3.153, 18.241], [1.235, 10.112, 23.357], [0.087, 4.865, 23.778], [2.488, 6.617, 21.775], [3.78, 4.986, 20.121], [7.823, 6.431, 19.586], [8.979, 4.852, 20.186], [10.462, 1.398, 17.81], [10.264, 10.113, 21.965], [9.039, 6.602, 18.078], [3.533, 10.113, 17.953], [5.012, 10.113, 21.969], [6.488, 6.612, 23.35], [2.529, 1.367, 23.733], [5.341, 8.362, 23.782], [4.814, 8.399, 18.133], [9.152, 1.364, 22.249], [3.622, 1.294, 20.076], [2.487, 3.118, 21.773], [7.739, 6.617, 21.764], [4.929, 5.067, 18.416], [2.997, 4.909, 14.339], [2.529, 8.366, 23.73], [3.901, 8.363, 22.259], [0.974, 8.112, 19.418], [9.822, 8.544, 17.956], [5.341, 4.863, 23.782], [7.781, 8.365, 23.718], [5.907, 9.83, 19.002], [2.151, 10.008, 19.504], [4.931, 1.203, 18.414], [0.087, 8.362, 23.778], [5.012, 3.113, 21.969], [8.709, 10.293, 17.999], [6.489, 10.112, 23.351], [9.152, 8.363, 22.248], [3.434, 6.675, 17.997], [9.211, 8.424, 16.084], [3.55, 8.381, 20.078], [5.013, 6.612, 21.967], [3.899, 4.863, 22.26], [2.487, 10.119, 21.774], [1.306, 4.87, 19.41], [10.493, 0.009, 13.459], [5.691, 8.489, 16.407], [0.441, 7.926, 14.513], [5.574, 1.215, 16.559], [5.008, 5.348, 16.399], [7.599, 10.275, 15.712], [3.005, 2.216, 12.484], [4.883, 4.355, 9.939], [6.806, 6.709, 15.294], [9.069, 2.894, 17.957], [10.423, 4.762, 17.568], [5.612, 3.225, 15.221], [3.645, 10.306, 15.233], [7.824, 4.476, 14.553], [7.3, 2.178, 13.478], [3.248, 4.448, 11.698]]}, "structure_after_r2SCAN": {"cell_angstrom": [10.5, 10.5, 29.0], "elements": "O O O O O O Si O Si Si Si O O O O O Si Si Si O O O O O O Si Si Si O O O Si O O O O Si O O O O Si O O O O Si Si O O Si Si O O Si O O O O O Si Si Si Si O O O Si O O O Si O O Hf O O Hf O Hf O O O Hf O Hf O O O O Hf O Hf Hf Hf Hf O O O O O O Hf O O O Hf O Hf O O O O Hf O O Hf Hf O O O Hf O O Hf O Hf O O O Hf Hf O O O Hf Hf O O O O Hf O O O O Sr O O Sr Sr Sr Ca O Ca Sr Sr O O O", "tags": "1011100110110100010100100110001000010111100100001000111100111110010101012111221222212211122121112112112221111211222212122112211221112212211122211111111111111111", "positions_angstrom": [[8.044, 2.786, 9.775], [5.072, 6.774, 6.516], [7.376, 5.576, 9.939], [0.34, 8.29, 11.792], [2.041, 10.309, 12.159], [7.881, 7.636, 6.178], [1.552, 8.604, 6.521], [7.913, 8.266, 10.687], [6.938, 7.218, 9.881], [4.148, 9.952, 6.354], [0.32, 9.955, 11.714], [5.596, 7.279, 10.793], [2.979, 3.093, 6.423], [5.604, 2.358, 11.241], [3.766, 5.393, 8.246], [9.77, 1.144, 8.61], [4.413, 2.364, 6.654], [5.285, 7.633, 12.386], [8.202, 1.289, 9.014], [8.421, 4.143, 11.986], [1.189, 4.68, 8.005], [5.832, 3.13, 6.346], [9.503, 0.762, 15.521], [2.469, 7.542, 7.386], [9.342, 5.638, 5.457], [3.271, 9.65, 11.306], [6.044, 1.44, 12.429], [9.357, 4.074, 5.904], [6.7, 7.83, 8.37], [0.802, 9.751, 7.384], [0.75, 10.058, 10.069], [0.252, 5.694, 8.866], [4.373, 0.968, 5.806], [9.897, 6.681, 7.865], [2.63, 5.498, 5.922], [9.262, 10.454, 11.354], [3.447, 0.871, 8.808], [9.848, 4.78, 9.85], [1.577, 1.375, 14.532], [6.759, 10.433, 12.142], [2.771, 8.309, 10.574], [7.42, 2.819, 6.626], [1.883, 1.278, 8.624], [1.848, 6.412, 12.28], [0.444, 3.66, 5.816], [4.423, 2.023, 8.243], [1.805, 4.212, 6.548], [0.62, 0.262, 8.624], [6.488, 7.792, 13.414], [3.784, 10.035, 7.946], [9.432, 7.019, 6.325], [6.34, 7.835, 6.792], [4.846, 1.229, 13.511], [1.073, 6.672, 9.771], [7.819, 9.868, 11.034], [4.36, 9.038, 12.377], [8.34, 2.939, 5.218], [7.462, 1.465, 7.56], [4.399, 6.333, 12.827], [3.759, 0.378, 10.343], [8.44, 3.297, 13.405], [1.515, 7.424, 11.064], [3.118, 5.384, 12.48], [3.541, 6.37, 6.971], [8.438, 3.956, 7.302], [7.385, 0.086, 9.646], [2.795, 9.296, 5.648], [8.417, 4.279, 10.364], [5.598, 9.187, 6.228], [9.851, 2.455, 13.514], [0.24, 7.899, 5.782], [0.016, 1.116, 14.299], [7.028, 2.649, 21.266], [0.554, 2.402, 17.273], [1.546, 6.116, 19.221], [7.926, 7.94, 19.436], [7.027, 9.65, 21.266], [3.189, 0.896, 21.763], [5.899, 1.22, 19.042], [0.524, 6.145, 22.858], [7.072, 0.898, 23.223], [9.556, 6.147, 21.464], [9.555, 2.646, 21.466], [7.342, 2.66, 19.118], [1.819, 4.395, 23.234], [0.524, 2.645, 22.858], [2.522, 7.65, 15.022], [5.232, 6.428, 18.606], [8.38, 0.885, 19.611], [7.071, 4.397, 23.221], [5.779, 2.644, 22.853], [6.122, 4.076, 18.352], [8.441, 4.396, 21.75], [1.626, 2.634, 18.972], [2.558, 5.79, 15.478], [6.969, 9.879, 19.203], [-0.622, 0.895, 23.279], [0.127, 9.571, 17.481], [0.496, 0.881, 19.246], [4.632, 0.894, 23.284], [0.648, 5.632, 15.675], [3.423, 2.66, 17.808], [0.525, 9.644, 22.859], [-0.623, 4.396, 23.28], [1.778, 6.149, 21.277], [3.019, 4.466, 19.66], [7.125, 5.971, 19.082], [8.269, 4.403, 19.691], [9.707, 0.949, 17.564], [9.554, 9.645, 21.467], [8.206, 6.159, 17.453], [2.898, 9.658, 17.452], [4.302, 9.645, 21.471], [5.778, 6.144, 22.852], [1.819, 0.898, 23.235], [4.631, 7.894, 23.284], [4.179, 7.932, 17.643], [8.442, 0.896, 21.751], [2.932, 0.775, 19.616], [1.776, 2.65, 21.275], [7.029, 6.149, 21.266], [4.252, 4.592, 18.005], [2.785, 4.563, 13.834], [1.819, 7.898, 23.232], [3.191, 7.895, 21.761], [0.242, 7.558, 18.869], [9.157, 8.095, 17.544], [4.631, 4.395, 23.284], [7.071, 7.897, 23.22], [5.168, 9.342, 18.669], [1.538, 9.591, 19.04], [4.264, 0.723, 17.995], [-0.623, 7.894, 23.28], [4.302, 2.645, 21.471], [7.995, 9.797, 17.495], [5.778, 9.644, 22.853], [8.442, 7.895, 21.75], [2.814, 6.174, 17.559], [8.749, 7.959, 15.608], [2.824, 7.931, 19.591], [4.303, 6.144, 21.469], [3.189, 4.395, 21.762], [1.776, 9.651, 21.276], [0.575, 4.44, 18.858], [10.447, -0.265, 13.37], [5.394, 8.011, 16.157], [0.157, 7.639, 14.219], [5.113, 0.677, 16.23], [4.468, 4.819, 16.049], [7.074, 9.747, 15.045], [2.806, 2.33, 12.61], [4.998, 4.18, 9.729], [6.881, 6.44, 15.258], [8.258, 2.45, 17.4], [9.722, 4.268, 16.759], [5.828, 2.816, 15.383], [3.28, 10.038, 14.788], [8.062, 4.251, 14.662], [7.236, 2.156, 13.385], [3.264, 4.352, 11.3]]}, "run_times": ["melt and quench of 2 cells with the learned potential PET-MAD, 64 runs (160 atoms): 2,532 to 5,174 s each on 4 vCPUs (AMD EPYC, Intel Xeon).", "r²SCAN relaxation, 127 runs (160 atoms): 103 to 1,049 s each on 16 vCPUs (AMD EPYC, Intel Xeon).", "HSE06 single point, 4 runs (160 atoms): 415 to 643 s each on 16 vCPUs (AMD EPYC)."]}